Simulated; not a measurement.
{"material": "amorphous Si₆₄N₃₆ at 2.362 g/cm³", "nominal_atomic_percent": {"N": 36.0, "Si": 64.0}, "how_its_cells_were_made": "Learned potentials (NEPs) cooled 6 melts of about 100 atoms (starting temperature 3100 to 3500 K) at 5.8 to 23 K/ps, at the stated density. Of several coolings of each, the amorphous one of lowest energy was annealed by the learned potential PET-MAD. The amorphous ones were 6 from NEP89. VASP, in r²SCAN+rVV10 without spin, then relaxed each glass's atoms at 0 K. Springs hindered gas molecules from forming while it was hot. The density is an input. So fast a quench leaves far more dangling bonds than a real film has, and the composition may really crystallise or unmix.", "cell": "Number 5 of 6. One cell's values scatter about the glass's.", "atoms_in_the_cell": {"N": 36, "Si": 64}, "structure": {"method": "A learned potential's quench, last relaxed in r²SCAN+rVV10 by our DFT code.", "cubic_cell_side_angstrom": 11.74, "positions_angstrom": {"N": [[10.24, 2.67, 3.0], [9.43, 2.34, 10.4], [0.94, 1.1, 2.53], [6.91, 3.74, 10.74], [3.44, 9.38, 11.56], [10.72, 2.37, 7.85], [8.03, 0.09, 11.47], [6.99, 5.14, 6.18], [9.27, 3.37, 5.69], [1.22, 6.18, 8.79], [1.41, 0.94, 7.54], [10.54, 5.12, 7.92], [0.04, 0.77, 10.01], [2.74, 10.54, 2.46], [0.24, 3.6, 9.99], [7.53, 3.74, 3.52], [10.52, 0.85, 0.75], [1.8, 9.1, 4.66], [0.84, 8.58, 10.45], [9.36, 5.22, 1.64], [10.32, 10.09, 11.05], [2.8, 2.71, 3.74], [2.86, 7.82, 2.2], [8.21, 3.86, 8.3], [10.34, 7.2, 0.28], [8.14, 6.7, 8.3], [9.34, 5.2, 10.41], [1.21, 11.04, 0.24], [10.6, 7.59, 9.33], [0.2, 2.08, 5.2], [1.19, 3.79, 7.3], [2.14, 10.7, 9.35], [2.31, 0.18, 4.94], [3.45, 1.21, 1.22], [8.18, 2.56, 1.12], [0.96, 8.79, 7.51]], "Si": [[6.46, 11.19, 0.31], [6.14, 10.96, 7.61], [0.35, 3.92, 0.04], [5.89, 9.61, 2.22], [2.08, 0.12, 1.56], [8.66, 7.77, 5.27], [10.96, 2.22, 9.59], [7.55, 3.68, 5.29], [3.86, 3.59, 4.88], [7.2, 5.25, 7.94], [10.16, 9.6, 4.86], [8.46, 10.67, 8.0], [2.7, 0.13, 6.66], [1.56, 7.87, 3.38], [3.63, 2.7, 2.17], [10.88, 8.4, 10.88], [6.88, 9.16, 10.93], [7.13, 7.88, 1.19], [1.53, 1.55, 4.13], [11.37, 2.01, 1.76], [1.93, 9.87, 10.86], [0.53, 7.77, 8.9], [10.78, 6.81, 4.93], [2.94, 5.92, 8.42], [10.25, 5.44, 0.12], [0.47, 2.25, 6.93], [9.68, 3.69, 7.36], [5.82, 4.96, 10.08], [9.64, 6.2, 8.99], [5.92, 3.83, 2.62], [7.97, 8.25, 7.44], [11.37, 11.51, 11.41], [6.41, 6.57, 5.29], [2.42, 4.68, 6.43], [8.47, 3.74, 10.02], [4.65, 8.46, 10.59], [5.71, 8.55, 6.66], [3.62, 9.28, 1.57], [1.16, 6.02, 4.85], [10.22, 2.17, 4.72], [4.73, 1.12, 7.67], [9.34, 7.05, 1.76], [5.71, 2.19, 5.76], [3.61, 4.23, 10.08], [9.02, 1.45, 0.11], [0.48, 8.73, 5.83], [4.81, 1.22, 0.03], [0.36, 4.68, 8.57], [4.03, 8.08, 8.32], [6.57, 11.7, 5.39], [9.04, 11.68, 5.55], [2.85, 10.43, 4.2], [10.94, 8.25, 3.06], [2.41, 9.78, 7.88], [8.86, 3.64, 2.36], [2.69, 4.44, 0.61], [4.8, 5.52, 3.72], [3.66, 6.28, 1.78], [5.25, 9.9, 4.57], [6.55, 2.99, 0.52], [3.66, 1.87, 9.71], [8.71, 10.56, 10.41], [5.42, 6.61, 0.14], [1.62, 0.62, 9.25]]}}, "density": {"method": "It's an input.", "g_per_cm3": 2.36}, "pressure": {"method": "The static pressure at that density, in r²SCAN+rVV10 by our DFT code.", "known_error": "It was within 1.5 GPa of VASP's in 19 films. It depends on the quench, and isn't a prediction of a deposited film's stress.", "gpa": -6.7}, "thermal_conductivity": {"method": "Calculated by the harmonic theory of Allen and Feldman, in r²SCAN+rVV10 without spin, by our plane-wave PAW DFT code. That relaxed the cell's atoms again at its volume, to 0.003 eV/Å, and found its force constants by perturbation theory, at 500 eV and the k-point (¼, ¼, ¼). They were interpolated to 4×4×4 wavevectors. The long-ranged forces of the Born charges are left out in this cell, where the filled and empty levels at that k-point, which may be a defect's, lie within 0.5 eV, and the levels there are smeared by 0.05 eV. A mode's diffusivity sums its couplings to the others by the heat flux, and we gave that sum's delta function a Gaussian's standard deviation of 1.3 meV, which is four spacings of the lower half of the modes. The modes have Bose–Einstein statistics, and the structure is frozen at every temperature. Anharmonicity, the long free paths of sound waves, any electrons' heat and a film's interfaces are left out.", "known_error": "It failed its check, and can read far too low. For 17 films of silicon nitride, silicon and carbon at room temperature, it gave a median 0.7 of the measured value, and 0.4 to 1.0 for eight in ten. It told them apart no better than one constant does. Hydrogenated silicon came out at a third of the measured value, and a bulk diamond-like carbon at under a tenth. Three carbon films read 0.8 to 1.5 at room temperature, and 0.4 to 0.9 at 100 K.", "cautions": ["Some of these results are doubtful; see the notes after them."], "at_300_k_w_per_m_k": 0.902, "along_x_y_and_z_at_300_k_w_per_m_k": [0.845, 0.909, 0.95], "by_temperature_w_per_m_k": {"100 K": 0.429, "150 K": 0.63, "200 K": 0.76, "250 K": 0.845, "300 K": 0.902, "400 K": 0.969, "500 K": 1.01, "600 K": 1.03}, "notes_on_the_results": {"cautions": ["In this cell, halving or doubling the Gaussian changes the value at 100 K by 14%."]}}, "notes_on_the_results": {"remarks": ["The cells that count have small voids, as 2% of their volume lies over 2.5 Å from any atom."]}, "run_times": ["r²SCAN+rVV10 relaxation, perturbation theory and Allen–Feldman sums in our DFT code (100 atoms): 559 s on 16 vCPUs (AMD EPYC)."]}